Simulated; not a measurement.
{"formula": "Tl4TiS4", "space_group": "P2_1/c", "property": "orbital make-up of the electronic states", "method": {"name": "r²SCAN+rVV10, with Löwdin's projections of the states", "program": "our DFT code", "known_error": "In our tests on 61 crystals, our DFT code and VASP agreed within 0.05 eV on a centre and 1 point on a share nine times in ten, but another choice of orbitals often changes a share by 10 to 60% of itself, and typically moves a centre by 0.1 eV, or by 0.3 for an early metal's d and 0.7 for a metal's p."}, "notes": ["Our DFT code projects the states on free atoms' orbitals, made orthogonal by Löwdin's method, and our own script averages over energy, so counts and shares are approximate.", "A shell's centre is the mean energy of the middle 80% of its filled states, over all its element's atoms, and its marks are the means around their 10% and 90% points. Its count includes its share of the bonds, so a formally empty shell has one too.", "Energies are from the valence-band top, and states are counted down to −17 eV. A shell may have gaps between its marks, so its centre is a mean and needn't be a level. Weight in a distant band can pull a mark far out, and the centre too.", "The shares of the highest filled and the lowest empty state are means over any states that are degenerate with them. Those within 0.3 eV can differ, since a flatter band nearby can outweigh that state.", "The rest of the states lies in shells that aren't named, such as most elements' outer s, or in no orbital, as between the atoms. Most metals' empty p shells aren't projected on, so their neighbours' counts and shares take in part of that weight.", "These states are calculated without spin–orbit coupling, which would split Tl 6p.", "The remaining notes are on the crystal's structure and ground state.", "The gap in r²SCAN+rVV10 is typically 20 to 30% too narrow, by our tests.", "With spin–orbit coupling a gap in r²SCAN+rVV10 is usually too narrow, so it needn't be nearer the real one than the gap without."], "caution": "The crystal's structure or ground state is in some doubt; see the notes after the results.", "structure": {"cell": {"a": 8.313, "b": 8.178, "c": 15.227, "beta": 104.56}, "sites": [["Tl", "4e", 0.0285, -0.0011, 0.1259], ["Tl", "4e", 0.1906, 0.6035, 0.1299], ["Tl", "4e", 0.3879, 0.2097, 0.8571], ["Tl", "4e", 0.4029, 0.1758, 0.1094], ["Ti", "4e", 0.2088, 0.6117, 0.8788], ["S", "4e", 0.0437, 0.1763, 0.7134], ["S", "4e", 0.1782, 0.1122, 0.4618], ["S", "4e", 0.2996, 0.6682, 0.466], ["S", "4e", 0.3903, 0.5541, 0.795]], "relaxed_in": "r²SCAN+rVV10", "starting_structure": "a calculated one from the Materials Project"}, "values": {"filled_shells": {"Tl 6s": {"electrons_per_atom": 1.8, "centre_eV": -3.8, "lower_mark_eV": -5.6, "upper_mark_eV": -0.4}, "Tl 6p": {"electrons_per_atom": 1.0, "centre_eV": null, "lower_mark_eV": null, "upper_mark_eV": -0.8}, "Ti 3d": {"electrons_per_atom": 2.7, "centre_eV": -1.79, "lower_mark_eV": null, "upper_mark_eV": -0.4}, "S 3p": {"electrons_per_atom": 4.6, "centre_eV": -1.62, "lower_mark_eV": -3.9, "upper_mark_eV": -0.4}}, "shares_within_0.3_eV_of_the_valence_band_top_percent": {"S 3p": 58, "Tl 6s": 26, "Ti 3d": 8, "Tl 6p": 5, "the rest": 2}, "shares_within_0.3_eV_of_the_conduction_band_bottom_percent": {"Ti 3d": 55, "Tl 6p": 27, "S 3p": 10, "Tl 6s": 1, "the rest": 6}, "shares_of_the_highest_filled_state_percent": {"S 3p": 52, "Tl 6s": 30, "Ti 3d": 11, "Tl 6p": 4, "the rest": 2}, "shares_of_the_lowest_empty_state_percent": {"Ti 3d": 55, "Tl 6p": 31, "S 3p": 8, "Tl 6s": 1, "the rest": 6}}, "ground_state": {"method": "r²SCAN+rVV10", "program": "our DFT code", "energy_above_hull_meV_per_atom": 0, "magnetic_order": "none"}, "notes_on_the_results": {"notes": ["Part of Tl 6p lies far down, among the s bands, which pull its lower mark down to −11.8 eV, and can pull its centre too, which comes out at −3.71 eV, so neither is given as a value.", "Part of Ti 3d lies far down, among the s bands, which pull its lower mark down to −6.7 eV, so that isn't given as a value.", "The remaining notes are on the crystal's structure and ground state.", "The ground state's band edges weren't searched for again with spin–orbit coupling, so its gap with that may be too wide."]}, "run_times": {"this_property": ["Our DFT code, r²SCAN+rVV10 single point with density of states (36 atoms, 3×3×3 k-mesh, 196-point k-mesh for the density of states): 2.7 min on 16 vCPUs (AMD EPYC)."]}}